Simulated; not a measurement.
{"formula": "BaYAuTe3", "space_group": "P2_1/m", "property": "band gap", "method": {"name": "HSE06, without phonons or spin–orbit coupling, but for the values that name the coupling", "program": "dft", "known_error": "In our tests on 27 semiconductors to which it gave under 1 eV, HSE06 missed the measured gap by 0.2 eV on average."}, "notes": ["The change that spin–orbit coupling makes to the gap is from HSE06 made self-consistent with it.", "In our tests on 16 gaps under 4 eV, HSE06 with the coupling was 0.2 eV narrower than measured on average, and it can be 1 eV narrower in an ionic crystal.", "Coordinates of k are in the reciprocal axes of the conventional cell."], "caution": "The crystal's structure or ground state is in some doubt; see the notes after the results.", "structure": {"cell": {"a": 9.077, "b": 4.457, "c": 10.056, "beta": 105.08}, "sites": [["Ba", "2e", 0.1985, 0.25, 0.256], ["Y", "2e", 0.6796, 0.25, 0.1608], ["Au", "2e", 0.0823, 0.25, 0.5861], ["Te", "2e", 0.0978, 0.25, 0.8697], ["Te", "2e", 0.5565, 0.25, 0.8421], ["Te", "2e", 0.7471, 0.25, 0.4711]], "relaxed_in": "r²SCAN+rVV10", "starting_structure": "a calculated one from the Alexandria database"}, "values": {"band_gap_eV": 0.9, "gap_type": "indirect", "valence_top_at": "Γ", "conduction_bottom_at": "zone-boundary point k = (0, 0, 0.5)", "least_direct_gap_eV": 1.02, "least_direct_gap_at": "Γ", "band_gap_with_spin_orbit_eV": 0.77, "least_direct_gap_with_spin_orbit_eV": 0.89}, "ground_state": {"method": "r²SCAN+rVV10", "program": "dft", "energy_above_hull_meV_per_atom": 18, "band_gap_eV": 0.54, "band_gap_with_spin_orbit_eV": 0.44, "magnetic_order": "none"}, "notes_on_the_results": {"notes": ["The remaining notes are on the crystal's structure and ground state.", "The crystal lies 18 meV per atom above another structure of this formula, one from Alexandria in space group Cmcm."]}, "run_times": {"this_property": ["HSE06 single point with band energies (12 atoms, 48 k-points, bands at 3 k-points): 27 s on 32 vCPUs (AMD EPYC).", "HSE06 single point with band energies (12 atoms, 12 k-points, bands at 1 k-point): 12 s on 16 vCPUs (AMD EPYC).", "HSE06+SOC single point with band energies (12 atoms, 12 k-points, bands at 1 k-point): 48 s on 32 vCPUs (AMD EPYC).", "Together these used 43 vCPU-minutes."]}}